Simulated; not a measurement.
{"material": "amorphous Al₀.₅Y₀.₅O₁.₂₉N₀.₁₄ on Ge", "family": "amorphous insulators on silicon, germanium and other cubic channels", "design": {"channel": "Ge", "host": "Al", "guest": "Y", "share": 0.5, "nitrogen": 0.1}, "what": "one cell of amorphous Al₀.₅Y₀.₅O₁.₂₉N₀.₁₄", "formula": "Al23Y23N6O60", "method": "Quenched from the melt with the learned potential PET-MAD, which also gave the vibrations, and relaxed with its cell in r²SCAN (our DFT code). The gap with vibrations is from one snapshot, so its difference from the gap at rest is noisy. A gap is at Γ. It passes over one filled level for every 20 anions, and up to as many empty ones that are spread over fewer than ten atoms. The optical permittivity is from r²SCAN in VASP.", "check_against_measurements": {"summary": "This method failed its check, against internal photoemission from one group on 12 channels and photoemission from seven groups on silicon. Between channels, a change in the insulator's conduction edge over the channel's valence edge was 0.68 eV off (root mean square), where 0.5 was allowed and predicting no change gives 0.70. A change of insulator was 0.69 eV off for electrons, against 0.64, and 0.87 for holes, against 0.92. Without silica, both were about twice as far off as predicting no change. Against internal photoemission, the conduction edges of insulators other than silica lay 0.5 eV too low on silicon, on average, and 0.5 eV too high on germanium. Barriers for holes were 0.7 eV too high on average, and Al₂O₃'s and HfO₂'s on silicon 0.9 to 2.3 eV too high. Nine of the alloy channels weren't compared, SiGe among them. The channel's gap, which the barrier for electrons subtracts, is unchecked, as are the density, the permittivity and the bonds.", "properties": {}}, "caveats": ["By our own rule, a cell is partly crystallised if its cations' strongest Bragg peak is over half a perfect crystal's. Glassy ones have 0.15 to 0.4 of it, and some lie between.", "The hybrid's gaps of these glasses can miss those of real films by about 2 eV either way. Silica's is 9.9 eV against a measured 8.9 (Afanas'ev and Stesmans, 2000)."], "quench_ps": 13.8, "partly_crystallised": false, "density_g_cm3": 3.971, "optical_permittivity_zz": 3.386, "gap_ev": {"r2scan": 3.18, "hse06": 4.045, "dielectric_dependent_pbe0": 5.142, "dielectric_dependent_pbe0_with_vibrations": 4.952}, "cations": {"Al": {"anions_around": 4.043, "median_bond_angstrom": 1.782}, "Y": {"anions_around": 6.391, "median_bond_angstrom": 2.315}}, "largest_force_left_ev_angstrom": 0.026, "structure_from_learned_potential": {"lattice_angstrom": [[11.579, 0.0, 0.0], [0.0, 11.579, 0.0], [0.0, 0.0, 11.579]], "sites_fractional": [["O", 0.612, 0.5293, 0.6637], ["Al", 0.6565, 0.8696, 0.6486], ["Al", 0.2397, 0.0158, 0.8346], ["Al", 0.9269, 0.1844, 0.2453], ["Y", 0.8737, 0.8411, 0.5098], ["O", 0.7257, 0.1621, 0.8142], ["O", 0.4261, 0.7145, 0.711], ["O", 0.0846, 0.1715, 0.5207], ["Y", 0.7881, 0.2357, 0.9786], ["N", 0.2047, 0.998, 0.991], ["O", 0.8726, 0.9016, 0.8241], ["Y", 0.0855, 0.4408, 0.7033], ["Al", 0.4325, 0.6194, 0.0155], ["O", 0.1551, 0.9493, 0.452], ["O", 0.6106, 0.2399, 0.3218], ["O", 0.6772, 0.864, 0.0899], ["O", 0.8827, 0.6641, 0.9488], ["O", 0.4063, 0.9356, 0.3598], ["O", 0.4159, 0.5511, 0.3863], ["Al", 0.0507, 0.2002, 0.8648], ["Y", 0.7353, 0.3831, 0.3561], ["Y", 0.879, 0.0573, 0.729], ["Al", 0.004, 0.4888, 0.4246], ["Al", 0.4342, 0.0209, 0.2361], ["O", 0.3574, 0.1194, 0.8203], ["O", 0.3786, 0.3532, 0.9175], ["Y", 0.4315, 0.3296, 0.282], ["O", 0.1908, 0.747, 0.3067], ["O", 0.8975, 0.4716, 0.3228], ["Al", 0.0367, 0.7145, 0.3073], ["O", 0.3228, 0.7713, 0.4943], ["Al", 0.0743, 0.9618, 0.3233], ["O", 0.9462, 0.1267, 0.9509], ["O", 0.0646, 0.2441, 0.2137], ["O", 0.8471, 0.2009, 0.6057], ["O", 0.5863, 0.4626, 0.2387], ["Y", 0.2478, 0.8303, 0.0971], ["N", 0.0943, 0.0746, 0.7673], ["Y", 0.2307, 0.4652, 0.0031], ["O", 0.1729, 0.2543, 0.9436], ["Al", 0.5322, 0.2768, 0.5627], ["O", 0.2742, 0.0516, 0.6032], ["Al", 0.6487, 0.4277, 0.0911], ["Y", 0.5086, 0.6386, 0.549], ["Y", 0.8955, 0.4867, 0.9143], ["O", 0.4121, 0.3055, 0.4725], ["O", 0.7525, 0.9758, 0.6037], ["N", 0.564, 0.9103, 0.7704], ["Y", 0.2617, 0.2254, 0.5563], ["Al", 0.1315, 0.3797, 0.2256], ["O", 0.3058, 0.6276, 0.0934], ["O", 0.6214, 0.659, 0.3968], ["O", 0.2285, 0.3145, 0.7149], ["O", 0.5525, 0.8337, 0.5406], ["O", 0.4796, 0.7591, 0.9688], ["Al", 0.5326, 0.8279, 0.0945], ["Y", 0.582, 0.8472, 0.3575], ["O", 0.0291, 0.6378, 0.4425], ["O", 0.979, 0.044, 0.245], ["O", 0.6502, 0.6802, 0.8327], ["O", 0.9135, 0.8637, 0.059], ["O", 0.6681, 0.3327, 0.5239], ["N", 0.8094, 0.4273, 0.0945], ["O", 0.751, 0.9276, 0.3819], ["Y", 0.55, 0.1104, 0.7693], ["O", 0.1106, 0.7658, 0.9775], ["O", 0.9799, 0.9595, 0.5904], ["Al", 0.9235, 0.5073, 0.1749], ["Y", 0.7643, 0.8063, 0.9303], ["Al", 0.2939, 0.2572, 0.8438], ["O", 0.5294, 0.3031, 0.7132], ["O", 0.5887, 0.0295, 0.238], ["O", 0.2017, 0.5751, 0.6298], ["O", 0.2021, 0.9583, 0.2379], ["O", 0.5522, 0.124, 0.576], ["O", 0.2727, 0.3617, 0.1744], ["Al", 0.5303, 0.5967, 0.2914], ["Y", 0.3857, 0.8975, 0.6255], ["Al", 0.5206, 0.7664, 0.8198], ["Y", 0.0279, 0.9448, 0.9315], ["O", 0.9596, 0.3193, 0.8179], ["O", 0.7945, 0.1378, 0.1586], ["O", 0.9811, 0.3944, 0.5409], ["Y", 0.719, 0.1158, 0.4727], ["N", 0.8596, 0.2289, 0.3773], ["O", 0.9705, 0.8484, 0.3389], ["O", 0.8459, 0.5229, 0.7284], ["O", 0.2611, 0.874, 0.7717], ["O", 0.3659, 0.5746, 0.8828], ["O", 0.1391, 0.4451, 0.3642], ["Al", 0.9814, 0.7231, 0.0482], ["Al", 0.9521, 0.2453, 0.504], ["Al", 0.7276, 0.6175, 0.7138], ["Y", 0.7558, 0.3456, 0.7003], ["O", 0.7487, 0.7434, 0.6296], ["O", 0.5173, 0.7203, 0.2032], ["O", 0.7099, 0.394, 0.8811], ["O", 0.4195, 0.922, 0.122], ["N", 0.9655, 0.6574, 0.1854], ["O", 0.1094, 0.5304, 0.8629], ["Al", 0.2676, 0.8681, 0.3801], ["Al", 0.6452, 0.166, 0.1955], ["O", 0.5463, 0.5185, 0.022], ["O", 0.0598, 0.4545, 0.1135], ["Al", 0.1155, 0.0293, 0.5941], ["Y", 0.2089, 0.1411, 0.1175], ["Y", 0.5202, 0.4511, 0.8378], ["Y", 0.8229, 0.9386, 0.2021], ["Y", 0.2367, 0.6077, 0.444], ["Y", 0.239, 0.6785, 0.7887], ["O", 0.6167, 0.2702, 0.0852], ["O", 0.3735, 0.1561, 0.221]]}, "structure_after_r2scan": {"lattice_angstrom": [[11.206, 0.199, 0.059], [0.199, 11.65, 0.017], [0.059, 0.017, 11.885]], "sites_fractional": [["O", 0.6244, 0.5289, 0.6654], ["Al", 0.6651, 0.8669, 0.6498], ["Al", 0.2319, 0.0251, 0.8325], ["Al", 0.9334, 0.1783, 0.2384], ["Y", 0.8857, 0.8282, 0.5018], ["O", 0.7332, 0.165, 0.8132], ["O", 0.4293, 0.7089, 0.7146], ["O", 0.0938, 0.1695, 0.5179], ["Y", 0.7804, 0.2435, 0.9794], ["N", 0.214, 0.0207, 0.9892], ["O", 0.8724, 0.9334, 0.848], ["Y", 0.064, 0.4576, 0.7064], ["Al", 0.4263, 0.6168, 0.0111], ["O", 0.1622, 0.9553, 0.4073], ["O", 0.6029, 0.2362, 0.3257], ["O", 0.6834, 0.8468, 0.0967], ["O", 0.8879, 0.6718, 0.9454], ["O", 0.4113, 0.9237, 0.3446], ["O", 0.4124, 0.5422, 0.4002], ["Al", 0.0465, 0.2181, 0.877], ["Y", 0.7313, 0.3735, 0.3578], ["Y", 0.901, 0.0517, 0.7163], ["Al", 0.9883, 0.4931, 0.4224], ["Al", 0.4416, 0.016, 0.2304], ["O", 0.3457, 0.1339, 0.7906], ["O", 0.3861, 0.3528, 0.918], ["Y", 0.4191, 0.3232, 0.3017], ["O", 0.1824, 0.7246, 0.3318], ["O", 0.8892, 0.4687, 0.3156], ["Al", 0.0293, 0.7065, 0.3022], ["O", 0.3328, 0.7662, 0.4897], ["Al", 0.0822, 0.9433, 0.2826], ["O", 0.96, 0.1658, 0.9911], ["O", 0.0709, 0.2478, 0.2272], ["O", 0.8521, 0.1965, 0.6008], ["O", 0.5742, 0.4574, 0.2439], ["Y", 0.2719, 0.8467, 0.0496], ["N", 0.0833, 0.0897, 0.7915], ["Y", 0.2252, 0.4688, 0.007], ["O", 0.1743, 0.2732, 0.9463], ["Al", 0.5303, 0.2779, 0.5678], ["O", 0.2629, 0.0229, 0.5958], ["Al", 0.6366, 0.4285, 0.1025], ["Y", 0.5118, 0.6339, 0.5525], ["Y", 0.8875, 0.4921, 0.9209], ["O", 0.3975, 0.2961, 0.4893], ["O", 0.7623, 0.97, 0.6021], ["N", 0.5672, 0.9069, 0.7701], ["Y", 0.2679, 0.2062, 0.5987], ["Al", 0.1282, 0.3861, 0.2318], ["O", 0.2983, 0.6274, 0.0895], ["O", 0.6204, 0.6479, 0.3991], ["O", 0.2187, 0.3318, 0.723], ["O", 0.5608, 0.8281, 0.5452], ["O", 0.4774, 0.757, 0.9724], ["Al", 0.537, 0.813, 0.1019], ["Y", 0.5852, 0.8348, 0.3647], ["O", 0.9913, 0.6441, 0.4405], ["O", 0.9968, 0.0405, 0.2073], ["O", 0.657, 0.6799, 0.8333], ["O", 0.912, 0.8656, 0.0643], ["O", 0.6665, 0.3322, 0.5229], ["N", 0.8002, 0.4332, 0.0921], ["O", 0.7524, 0.9204, 0.3858], ["Y", 0.5579, 0.1093, 0.7661], ["O", 0.1128, 0.7771, 0.9654], ["O", 0.0019, 0.9419, 0.5831], ["Al", 0.9148, 0.5093, 0.172], ["Y", 0.7667, 0.8151, 0.9301], ["Al", 0.2919, 0.2715, 0.843], ["O", 0.5305, 0.3058, 0.7134], ["O", 0.6006, 0.0285, 0.2367], ["O", 0.1759, 0.5961, 0.6409], ["O", 0.2136, 0.9012, 0.2135], ["O", 0.5539, 0.1252, 0.5806], ["O", 0.2736, 0.3628, 0.1774], ["Al", 0.5211, 0.5911, 0.2999], ["Y", 0.3848, 0.8823, 0.6331], ["Al", 0.521, 0.765, 0.8221], ["Y", 0.0177, 0.9816, 0.9638], ["O", 0.9513, 0.3273, 0.8188], ["O", 0.7946, 0.14, 0.1612], ["O", 0.9701, 0.3949, 0.5343], ["Y", 0.7217, 0.1076, 0.4739], ["N", 0.8638, 0.2146, 0.3741], ["O", 0.9684, 0.8491, 0.3223], ["O", 0.8606, 0.5239, 0.7313], ["O", 0.2727, 0.8782, 0.7927], ["O", 0.3595, 0.5778, 0.8822], ["O", 0.1321, 0.4591, 0.3632], ["Al", 0.9872, 0.7284, 0.0445], ["Al", 0.955, 0.2443, 0.498], ["Al", 0.7371, 0.6186, 0.7156], ["Y", 0.7623, 0.3439, 0.7007], ["O", 0.7655, 0.7423, 0.6349], ["O", 0.5123, 0.7143, 0.2121], ["O", 0.7101, 0.3966, 0.874], ["O", 0.4376, 0.9286, 0.1121], ["N", 0.9656, 0.6556, 0.177], ["O", 0.1006, 0.5332, 0.8696], ["Al", 0.2751, 0.8474, 0.3614], ["Al", 0.6421, 0.1687, 0.1988], ["O", 0.5434, 0.5171, 0.0207], ["O", 0.0547, 0.4487, 0.1151], ["Al", 0.1223, 0.0172, 0.535], ["Y", 0.2135, 0.1666, 0.1094], ["Y", 0.522, 0.454, 0.8363], ["Y", 0.8133, 0.9405, 0.2037], ["Y", 0.23, 0.6048, 0.4603], ["Y", 0.2184, 0.6845, 0.8022], ["O", 0.6109, 0.273, 0.0922], ["O", 0.3722, 0.1513, 0.2247]]}, "run_times": ["r²SCAN and HSE06 on the channel's crystal in our DFT code (8 atoms): 44 s on 16 vCPUs (Intel Xeon).", "melt, quench and vibrations of the glass with PET-MAD, 6 runs (112 atoms): 2,210 to 2,856 s each on 4 vCPUs (AMD EPYC).", "r²SCAN relaxation of the glass in our DFT code, 6 runs (112 atoms): 178 to 834 s each on 16 vCPUs (AMD EPYC, Intel Xeon).", "levels of the glass in our DFT code, once with HSE06 and twice with dielectric-dependent PBE0, 6 runs (112 atoms): 197 to 397 s each on 16 vCPUs (AMD EPYC, Intel Xeon).", "melt and quench of the insulator on the channel with PET-MAD, 10 runs (239 atoms): 533 to 1,146 s each on 16 vCPUs (AMD EPYC, Intel Xeon).", "r²SCAN relaxation of the stack in our DFT code, 10 runs (239 atoms): 267 to 587 s each on 16 vCPUs (AMD EPYC, Intel Xeon)."]}